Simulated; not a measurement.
{"formula": "FrMgVF6", "space_group": "Imma", "property": "magnetic ordering temperature, exchange couplings and magnons", "method": {"name": "r²SCAN+U (U = 1 eV on V) fit to collinear orders' energies, with a classical Monte Carlo", "program": "The DFT code and UppASD 6.0.2", "known_error": "On oxides and fluorides with a U it was mostly too low, and came within a quarter of the measured ordering temperature for 7 of 9 in our first test but only 1 of 11 in a second, where it gave 0.1 to 2 times the measured one, and it was far too high for a ferromagnetic iodide."}, "notes": ["These values belong to the calculated collinear order, which may well not be the real one, and another order would have others.", "The couplings are from the energies of collinear orders, with the relaxed crystal held. 14 runs were made, in cells of up to 36 atoms. The k-meshes have 18 to 45 points.", "The magnons are from linear spin-wave theory without anisotropy.", "The Curie–Weiss temperature is much rougher than an ordering temperature, and can have the wrong sign where couplings compete.", "A coupling's neighbours are the number of such pairs that an atom of its first site has, on average.", "With the same couplings, quantum spins S would have mean-field and Curie–Weiss temperatures (S + 1)/S times as large as these classical ones.", "With a U the couplings and magnons may still be too strong. Classical spins order too low, which can hide that in the temperature.", "The values leave out spin–orbit coupling.", "The remaining notes are on the crystal's structure and ground state.", "Nearly all the compounds of Fr from which the hull is built are copies of like elements' compounds, so a missing competing phase is likelier than usual.", "In our tests on five chlorides and bromides, the gap in r²SCAN with a U was up to 1.5 eV too narrow. We have tested no fluoride, whose gap may be several eV too narrow.", "r²SCAN+U can choose the wrong magnetic order, or give one to a crystal that really has none."], "caution": "Some of these results are doubtful; see the notes after them.", "values": {"neel_temperature_K": null, "mean_field_temperature_K": 5.6, "curie_weiss_temperature_K": -5.6, "model_keeps_the_order": true, "magnon_bandwidth_meV": 1.5, "fastest_magnon_speed_km_per_s": 0.82, "slowest_magnon_speed_km_per_s": 0.09, "mean_spins_with_what_they_induce_μB": {"V": 2.0}, "chief_couplings": [{"pair": "V–V", "distance_Å": 3.72, "neighbours": 2, "spins": "opposed", "J_meV": -0.72}, {"pair": "V–V", "distance_Å": 6.33, "neighbours": 4, "spins": "opposed", "J_meV": 0.0}, {"pair": "V–V", "distance_Å": 7.35, "neighbours": 4, "spins": "parallel", "J_meV": 0.0}]}, "structure": {"cell": {"a": 7.281, "b": 7.449, "c": 10.361}, "sites": [["Fr", "4e", 0, 0.25, 0.6175], ["Mg", "4c", 0.25, 0.25, 0.25], ["V", "4a", 0, 0, 0], ["F", "4e", 0, 0.25, 0.3155], ["F", "4e", 0, 0.25, 0.9304], ["F", "16j", 0.1876, 0.0577, 0.1225]], "relaxed_in": "r²SCAN+U (U = 1 eV on V)", "starting_structure": "a guess, made by putting other elements into another crystal's structure, with its cell estimated from like compounds, by learned potentials and a fit to DFT's volumes"}, "ground_state": {"method": "r²SCAN+U", "program": "dft", "energy_above_hull_meV_per_atom": 0, "magnetic_order": "antiferromagnetic"}, "notes_on_the_results": {"notes": ["They are fitted to E = −Σ J e·e over pairs of unit vectors, so a positive J favours parallel spins. There are 6 couplings, out to 7.4 Å, which take in those of longer bonds. Of the couplings, 3 are too small to tell from none, and taken as none. The fit misses the energies by 0.00 meV per spin, where those energies span 1.5 meV per spin.", "All of one atom's couplings add up to: V +1.46 meV. In such a sum each counts as positive where it favours this order. In the model, parallel spins lie 1.4 meV per spin above this order, with the structure held.", "In the model this order is stable against every small turn, so no spiral, canting or other order lies lower.", "In a classical Monte Carlo (UppASD) it orders at 0.89 K, against 5.6 K in mean field. Its couplings of over a twentieth of the strongest join the spins only into chains. The Monte Carlo's figure then rests on what little holds the order together, and on the shape of the sample that was simulated, so it isn't given as a value. Whether and where the real crystal orders would also depend on quantum fluctuations and on the anisotropy, which is left out."]}, "run_times": {"this_property": ["r²SCAN+U single point, 2 runs (18 atoms, 45 k-points, spin-polarised): 55 to 58 s each on 4 vCPUs (Intel Xeon).", "r²SCAN+U single point, 12 runs (36 atoms, spin-polarised): from 21 s (18 k-points) to 60 s (24 k-points) on 16 vCPUs, summing to 7.8 min.", "UppASD, classical Heisenberg Monte Carlo temperature scan with the model's ground state and spin waves (2 spins and 10 couplings per cell, supercells of some thousands of spins): 21 s on 16 vCPUs (AMD EPYC).", "Together these used 2.3 vCPU-hours."]}}